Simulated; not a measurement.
{"material": "Ti₃Au on c-BN(001)", "family": "contacts to nitride semiconductors", "design": {"semiconductor": "c-BN", "face": "(001)", "contact": "Ti3Au"}, "name": "Ti₃Au on c-BN(001)", "semiconductor": "c-BN", "semiconductor_face": "(001)", "contact": "Ti3Au", "contact_structure": "relaxed from COD 1510314", "contact_space_group": "Pm-3n", "spin": "none, so any magnetic order is left out", "terminating_element": null, "segregated_element": null, "method": "Periodic cells of alternating semiconductor and contact, each with two interfaces and its own orientation of the contact, which takes the strain. The learned potential PET-MAD chose each cell's endings and arrangement. Our DFT code then relaxed all but the semiconductor's middle in r²SCAN (PAW, 480 eV). A barrier joins r²SCAN's Fermi level to the bulk's HSE06 band edges through the electrostatic potential in that middle, with spin–orbit coupling in the valence edge. It and the interface energy are means of the cell's two interfaces. The interface energy is against the bulk semiconductor and the strained contact, whose strain energy is the learned potential's, at the chemical potentials given, which are in the middle of any range that is left free, and against the pure element for any added atoms. That with no reservoir has each cell at the potentials that favour it least, of those that the two crystals allow. A relaxation has settled once its forces are under 0.12 eV/Å and the next step promises under 0.03 eV, or once they are under 0.35 eV/Å and two steps have gained under 0.03 eV.", "check_against_measurements": {"summary": "This method failed its comparison with measurements on such contacts. Against published electron barriers of 13 contacts on GaN and AlN, it was 1.16 eV off (root mean square), though studies of n-type and p-type layers differ by more than that among themselves. Within one study, the difference between two contacts was 1.00 eV off, which is worse than the 0.42 eV of predicting none. AlGaN₂, BN, most compounds and interface energies are unchecked. That comparison came before the search was made to favour stoichiometric faces, and a rerun of most of its cases was still worse than predicting none. The calculated gaps of GaN and AlN are 3.15 and 5.61 eV, against a measured 3.43 (Liu et al., MRS Proceedings) and 6.02 (Physical Review B 82, 075208, 2010). So these values are this method's, and aren't known to be a real contact's.", "properties": {}}, "notes": ["with one cell, the barrier is that of the arrangement found, and another search could give a different one", "every interface is clean and at 0 K; the search lets the outer 3 to 4 Å of each crystal mix, which for a reactive metal can take up most or all of the contact, as that may be only 11 Å thick", "the search is short and can miss the lowest arrangement, and the barriers have no image lowering or band bending", "the k-mesh is shifted to leave out the zone's centre, so states at a band's very edge aren't sampled; a negative barrier means that the Fermi level lies in the band, and its size is rough", "VASP supplied the band edges' small steps from the k-mesh to the true extrema, and the spin–orbit shift", "in choosing the cells, any more or less N than a stoichiometric face has was priced at whichever end of the semiconductor's range of chemical potentials favours it least"], "electron_barrier_eV": 3.14, "hole_barrier_eV": 2.64, "hse06_band_gap_eV": 5.78, "interface_energy_J_per_m2": 2.71, "interface_energy_with_no_reservoir_J_per_m2": 2.71, "values_are": "means over the cells", "cells_without_a_result": 0, "barrier_standard_error_eV": 0.27, "barrier_standard_error_is": "from the 0.27 eV by which such a contact's cells usually scatter", "chemical_potentials_against_the_elements_eV": {"B": -1.32, "N": -1.32, "Ti": -0.27, "Au": -0.8}, "cells": [{"contact_face": "(100)", "contact_strains_percent": [0.5, 0.5], "area_angstrom2": 26.1, "formula": "Au6B38N38Ti18", "electron_barrier_eV": 3.14, "hole_barrier_eV": 2.64, "interface_energy_J_per_m2": 2.71, "rough_electron_barriers_at_the_semiconductors_upper_and_lower_faces_from_the_field_in_its_middle_eV": [2.97, 3.31], "k_mesh": [6, 6, 1], "largest_force_eV_per_angstrom": 0.325, "relaxation_settled": true, "thickest_mixed_layer_angstrom": 0.0, "contact_atoms": 24, "contact_atoms_over_3.6_angstrom_from_the_semiconductors": 16, "structure_from_the_learned_potential": {"lattice_angstrom": [[5.11, 0.0, 0.0], [0.0, 5.11, 0.0], [2.544, 1.499, 32.387]], "species": ["Ti", "Au", "Ti", "Ti", "Ti", "B", "B", "N", "N", "N", "N", "B", "B", "B", "B", "N", "N", "N", "N", "B", "B", "B", "B", "N", "N", "N", "N", "B", "B", "B", "B", "N", "N", "N", "N", "B", "B", "B", "B", "N", "N", "N", "N", "B", "B", "B", "B", "N", "N", "N", "N", "B", "B", "B", "B", "N", "N", "N", "N", "B", "B", "B", "B", "N", "N", "N", "N", "B", "B", "B", "B", "N", "N", "N", "N", "B", "B", "B", "B", "N", "N", "Ti", "Ti", "Au", "Ti", "Au", "Ti", "Ti", "Ti", "Ti", "Ti", "Au", "Ti", "Au", "Ti", "Ti", "Ti", "Ti", "Ti", "Au"], "cartesian_positions_angstrom": [[1.284, 2.556, -10.056], [1.278, 5.11, -8.928], [3.834, 1.252, -8.547], [3.832, 3.855, -8.525], [1.278, 2.551, -7.427], [0.0, 0.004, -7.093], [2.556, 0.005, -7.092], [5.111, 3.857, -6.332], [2.556, 3.857, -6.333], [5.111, 1.256, -6.327], [2.555, 1.256, -6.326], [3.834, 3.809, -5.432], [3.834, 1.307, -5.428], [1.279, 3.844, -5.391], [1.279, 1.269, -5.387], [3.834, 5.112, -4.519], [3.833, 2.558, -4.516], [1.278, 2.556, -4.507], [1.278, 5.11, -4.502], [2.561, 2.556, -3.601], [2.567, 0.0, -3.605], [5.107, 2.556, -3.601], [5.101, 0.0, -3.604], [2.555, 3.832, -2.71], [2.555, 1.278, -2.71], [5.11, 3.832, -2.71], [5.11, 1.278, -2.71], [3.832, 1.278, -1.807], [3.832, 3.832, -1.807], [1.278, 1.278, -1.807], [1.278, 3.832, -1.807], [3.832, 2.555, -0.903], [3.832, 5.11, -0.903], [1.278, 2.555, -0.903], [1.278, 5.11, -0.903], [0.0, 0.0, 0.0], [0.0, 2.555, 0.0], [2.555, 0.0, 0.0], [2.555, 2.555, 0.0], [0.0, 1.278, 0.903], [0.0, 3.832, 0.903], [2.555, 1.278, 0.903], [2.555, 3.832, 0.903], [1.278, 3.832, 1.807], [1.278, 1.278, 1.807], [3.832, 3.832, 1.807], [3.832, 1.278, 1.807], [1.278, 5.11, 2.71], [1.278, 2.555, 2.71], [3.832, 5.11, 2.71], [3.832, 2.555, 2.71], [2.556, 2.555, 3.609], [2.555, 0.001, 3.606], [0.0, 2.556, 3.609], [0.001, 0.0, 3.604], [5.109, 3.837, 4.509], [0.001, 1.273, 4.512], [2.556, 3.836, 4.509], [2.556, 1.274, 4.513], [1.279, 3.836, 5.401], [3.833, 3.838, 5.402], [1.28, 1.276, 5.407], [3.834, 1.267, 5.407], [3.833, 2.556, 6.295], [1.278, 2.562, 6.309], [1.278, 5.106, 6.317], [3.832, 5.1, 6.329], [5.096, 2.568, 7.181], [2.571, 2.564, 7.181], [0.017, 5.101, 7.223], [2.54, 5.099, 7.224], [0.004, 1.286, 8.093], [2.552, 1.284, 8.094], [5.112, 3.826, 8.14], [2.557, 3.823, 8.138], [1.277, 1.566, 8.908], [1.28, 3.466, 8.959], [3.834, 1.294, 8.999], [3.834, 3.859, 9.077], [3.833, 2.593, 9.93], [3.834, 0.079, 9.958], [2.51, 1.469, 11.017], [0.037, 1.465, 11.022], [1.274, 4.108, 11.076], [3.827, 4.006, 11.727], [3.824, 1.496, 13.446], [1.27, 2.797, 13.45], [1.267, 0.246, 13.541], [3.824, 4.053, 14.638], [2.555, 1.509, 16.003], [5.099, 1.51, 16.004], [1.272, 4.055, 16.009], [3.826, 4.058, 17.268], [3.827, 1.503, 18.537], [1.27, 0.22, 18.558], [1.271, 2.784, 18.566], [3.825, 4.055, 19.83], [2.53, 1.497, 21.047], [5.121, 1.497, 21.051], [1.271, 4.053, 21.173]]}, "structure_relaxed_in_r2scan": {"lattice_angstrom": [[5.11, 0.0, 0.0], [0.0, 5.11, 0.0], [2.56, 1.704, 32.382]], "species": ["Ti", "Au", "Ti", "Ti", "Ti", "B", "B", "N", "N", "N", "N", "B", "B", "B", "B", "N", "N", "N", "N", "B", "B", "B", "B", "N", "N", "N", "N", "B", "B", "B", "B", "N", "N", "N", "N", "B", "B", "B", "B", "N", "N", "N", "N", "B", "B", "B", "B", "N", "N", "N", "N", "B", "B", "B", "B", "N", "N", "N", "N", "B", "B", "B", "B", "N", "N", "N", "N", "B", "B", "B", "B", "N", "N", "N", "N", "B", "B", "B", "B", "N", "N", "Ti", "Ti", "Au", "Ti", "Au", "Ti", "Ti", "Ti", "Ti", "Ti", "Au", "Ti", "Au", "Ti", "Ti", "Ti", "Ti", "Ti", "Au"], "cartesian_positions_angstrom": [[1.271, 2.552, -10.083], [1.271, 5.108, -8.933], [3.826, 1.25, -8.807], [3.826, 3.852, -8.79], [1.271, 2.553, -7.403], [-0.098, 0.003, -7.123], [2.641, 0.003, -7.123], [5.104, 3.865, -6.33], [2.549, 3.864, -6.33], [5.105, 1.248, -6.327], [2.548, 1.248, -6.327], [3.827, 3.797, -5.445], [3.827, 1.314, -5.444], [1.272, 3.861, -5.401], [1.272, 1.25, -5.399], [3.83, 5.11, -4.522], [3.83, 2.556, -4.519], [1.276, 2.556, -4.518], [1.274, 5.11, -4.494], [2.557, 2.555, -3.614], [2.563, -0.0, -3.612], [5.104, 2.555, -3.614], [5.096, -0.0, -3.612], [2.555, 3.832, -2.71], [2.555, 1.278, -2.71], [5.11, 3.832, -2.71], [5.11, 1.278, -2.71], [3.832, 1.278, -1.807], [3.832, 3.832, -1.807], [1.278, 1.278, -1.807], [1.278, 3.832, -1.807], [3.832, 2.555, -0.903], [3.832, 5.11, -0.903], [1.278, 2.555, -0.903], [1.278, 5.11, -0.903], [0.0, 0.0, 0.0], [0.0, 2.555, 0.0], [2.555, 0.0, 0.0], [2.555, 2.555, 0.0], [0.0, 1.278, 0.903], [0.0, 3.832, 0.903], [2.555, 1.278, 0.903], [2.555, 3.832, 0.903], [1.278, 3.832, 1.807], [1.278, 1.278, 1.807], [3.832, 3.832, 1.807], [3.832, 1.278, 1.807], [1.278, 5.11, 2.71], [1.278, 2.555, 2.71], [3.832, 5.11, 2.71], [3.832, 2.555, 2.71], [2.556, 2.557, 3.61], [2.554, -0.002, 3.609], [-0.001, 2.56, 3.612], [0.001, -0.001, 3.61], [5.107, 3.836, 4.517], [-0.004, 1.276, 4.512], [2.556, 3.834, 4.514], [2.559, 1.275, 4.511], [1.278, 3.846, 5.412], [3.831, 3.839, 5.417], [1.278, 1.286, 5.406], [3.832, 1.276, 5.417], [3.832, 2.559, 6.31], [1.276, 2.567, 6.306], [1.276, 5.123, 6.314], [3.834, 5.107, 6.331], [5.097, 2.572, 7.204], [2.566, 2.571, 7.204], [0.018, 5.107, 7.234], [2.537, 5.105, 7.232], [0.002, 1.288, 8.105], [2.551, 1.286, 8.103], [5.11, 3.836, 8.146], [2.554, 3.835, 8.146], [1.277, 1.525, 8.935], [1.277, 3.519, 8.97], [3.831, 1.316, 9.007], [3.832, 3.896, 9.087], [3.832, 2.645, 9.922], [3.832, 0.114, 9.979], [2.521, 1.602, 11.014], [0.032, 1.602, 11.015], [1.277, 4.297, 10.993], [3.831, 4.173, 11.801], [3.832, 1.69, 13.418], [1.277, 2.991, 13.392], [1.277, 0.459, 13.506], [3.832, 4.246, 14.594], [2.56, 1.726, 15.96], [5.102, 1.726, 15.96], [1.276, 4.264, 15.937], [3.831, 4.261, 17.195], [3.831, 1.703, 18.482], [1.276, 0.418, 18.473], [1.276, 2.982, 18.487], [3.831, 4.257, 19.733], [2.546, 1.691, 20.989], [5.117, 1.691, 20.988], [1.276, 4.252, 21.038]]}}], "run_times": ["structure search with the learned potential PET-MAD (100 atoms): 747 s on 16 vCPUs (AMD EPYC).", "r²SCAN relaxation in our DFT code (100 atoms): 451 s on 16 vCPUs (AMD EPYC).", "r²SCAN single point in our DFT code (100 atoms): 348 s on 16 vCPUs (AMD EPYC)."]}